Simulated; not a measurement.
{"formula": "Sr2SnO4", "space_group": "I4/mmm", "property": "spin–orbit splittings at the band edges", "method": {"name": "r²SCAN with spin–orbit coupling", "program": "dft", "known_error": "In our tests on 11 semiconductors with no atom heavier than tellurium, r²SCAN's split-off energies were typically 5% under the measured ones (in Carrier and Wei, arXiv:cond-mat/0403409), while its gaps are usually too narrow, and its spin splittings have had only one test against measurement (Sakano et al., arXiv:1205.3005)."}, "notes": ["The bands, and so the gap, were made self-consistent with spin–orbit coupling, with no atom moved.", "The crystal has an inversion, which with time reversal keeps every level twofold, so no band's spins are split.", "Coordinates of k are in the reciprocal axes of the conventional cell.", "The remaining notes are on the crystal's structure and ground state.", "The gap in r²SCAN is typically 20 to 30% too narrow, by our tests."], "structure": {"cell": {"a": 4.057, "c": 12.623}, "sites": [["Sr", "4e", 0, 0, 0.3537], ["Sn", "2a", 0, 0, 0], ["O", "4c", 0, 0.5, 0], ["O", "4e", 0, 0, 0.1633]], "relaxed_in": "r²SCAN", "starting_structure": "a calculated one from the Materials Project"}, "values": {"r²SCAN_gap_without_the_coupling_eV": 3.58, "r²SCAN_gap_with_the_coupling_eV": 3.58, "valence_top_at": "zone-boundary point k = (0.5, 0.5, 0)", "conduction_bottom_at": "Γ", "valence_spin_splitting_meV": 0, "valence_spin_splitting_coefficient_α_eV_Å": 0, "conduction_spin_splitting_meV": 0, "conduction_spin_splitting_coefficient_α_eV_Å": 0}, "measured": ["Measured on Sr2SnO4 (Cmce): optical gap 4.6 eV (roughly, at an unstated temperature, by optical absorption)."], "ground_state": {"method": "r²SCAN", "program": "dft", "energy_above_hull_meV_per_atom": 6, "magnetic_order": "none"}, "notes_on_the_results": {"notes": ["Without the coupling, neither edge is a threefold level that lies clear of the other bands, so no split-off energy is given.", "The remaining notes are on the crystal's structure and ground state.", "The crystal lies 6 meV per atom above another structure of this formula, one from the Materials Project in space group P4_2/ncm."]}, "run_times": {"this_property": ["r²SCAN+SOC single point with band energies (7 atoms, 100 k-points, with a search for the band edges): 23 s on 16 vCPUs (AMD EPYC)."]}}